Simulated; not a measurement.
{"formula": "Na2Ca3B5O8(SO4)2(OH)2Cl", "space_group": "C2/c", "property": "point defect", "of": {"defect": "Li on Ca's site", "site": ["Ca", "4e", 0, 0.3928, 0.25]}, "method": {"name": "DD-RSH-CAM supercell at one k-point, with the atoms held where r²SCAN left them after a search in PBEsol, and corrected for its size", "program": "VASP 6.6.1, with our DFT code for the band gap and the permittivities, and pydefect 0.10.1 for the correction", "known_error": "Four deep acceptors' levels were 0.4 to 1.2 eV deeper than measured."}, "notes": ["Charges from +1 to −1 were calculated, in a supercell of 198 atoms whose images lie 10.1 Å apart. There, at one mean-value k-point, away from Γ, VASP relaxed eleven defect structures with PBEsol, and then, with r²SCAN, the best at each charge that the defect held. A relaxation stops, often at its first step in the second functional, once it is predicted to gain under 4 meV more in the first or 8 meV in the second, and that gain is counted. One that runs out of steps may have up to 50 meV left. The size correction (after Kumagai and Oba) uses a static permittivity of 6.8 to 7.9 by axis. Of two sites it is on the one that is lowest at a charge of −1, by 0.12 eV in PBEsol. Its other charges were started only there, and on another site its levels may differ.", "Only the nearest neighbours are listed, so longer bonds may be left out.", "In our tests on nine oxides of Zn, Cd or main-group metals, DD-RSH-CAM's gap was always wider than the measured one, by 0.7 eV on average. So this gap may be too wide, and levels may lie nearer one edge or both than is given.", "The remaining notes are on the crystal's structure and ground state.", "The gap in r²SCAN is typically 20 to 30% too narrow, by our tests."], "caution": "Some of these results are doubtful; see the notes after them.", "structure": {"cell": {"a": 10.088, "b": 7.825, "c": 18.704, "beta": 92.82}, "sites": [["Na", "8f", 0.157, 0.2775, 0.0764], ["Ca", "4e", 0, 0.3928, 0.25], ["Ca", "8f", 0.0879, 0.2595, 0.5975], ["H", "8f", 0.1523, 0.0551, 0.423], ["B", "4e", 0, 0.8067, 0.25], ["B", "8f", 0.1658, 0.0137, 0.8175], ["B", "8f", 0.2397, 0.2694, 0.7496], ["S", "8f", 0.1376, 0.477, 0.4223], ["Cl", "4a", 0, 0, 0], ["O", "8f", 0.0128, 0.4548, 0.3759], ["O", "8f", 0.0397, 0.1017, 0.8151], ["O", "8f", 0.1105, 0.3114, 0.7297], ["O", "8f", 0.1352, 0.345, 0.9499], ["O", "8f", 0.1383, 0.3542, 0.4809], ["O", "8f", 0.154, 0.1425, 0.2725], ["O", "8f", 0.22, 0.0338, 0.3891], ["O", "8f", 0.2291, 0.3709, 0.2096], ["O", "8f", 0.2471, 0.0446, 0.6223]], "relaxed_in": "r²SCAN", "starting_structure": "a calculated one from the Materials Project"}, "values": {"host_band_gap_eV": 10.04, "stable_charges": [0, -1], "further_charges_may_be_stable": true, "transition_levels": [{"charges": "0/-1", "above_valence_band_eV": 2.78, "below_conduction_band_eV": 7.26}]}, "ground_state": {"method": "r²SCAN", "program": "our DFT code", "energy_above_hull_meV_per_atom": 0, "magnetic_order": "none"}, "notes_on_the_results": {"notes": ["VASP then ran DD-RSH-CAM on three of the defect's structures and on the perfect cell, with the atoms held. Those are the states that were stable in r²SCAN or might become so, and the hybrid hasn't tested any other charge. The valence-band top is the perfect cell's highest level, moved by r²SCAN's step from its k-point to the true top, and the gap of 10.0 eV is DD-RSH-CAM's by our DFT code. DD-RSH-CAM's share of exact exchange falls from 100% at short range to 39% at long range, which is the inverse of the crystal's electronic permittivity, and is half way between at 0.3 Å.", "As the Fermi level rises through the gap, the defect's charge goes from 0 to −1. (0/−1) lies 2.78 eV above the valence-band top and 7.26 eV below the conduction-band bottom. No positive state was found to be stable in the gap (but no starting structure put a second hole into the first one's distortion).", "Counting from the valence-band top, the study from r²SCAN's energies, in HSE06's gap of 7.5 eV, has (0/−1) at 1.94 eV. That puts (0/−1) 5.56 eV below HSE06's conduction-band bottom. That study's energy at a charge of 0 isn't plain r²SCAN's, whose self-interaction tends to spread a carrier. The trapped hole's energy is taken from its orbital, as calculated in the same structure without that carrier.", "At a charge of −1, it has 4 O at 2.07 to 2.38 Å and 2 B at 2.62 to 2.76 Å, where Ca had 8 O at 2.40 to 2.61 Å and 2 B at 2.92 Å (of which 4 O are now 2.71 to 3.35 Å away), and lies 0.7 Å off the site. At a charge of 0, with one unpaired electron and 85% of the atoms' spin on one O, it has 4 O at 2.03 to 2.43 Å and 2 B at 2.62 to 2.74 Å, where Ca had 8 O at 2.40 to 2.61 Å and 2 B at 2.92 Å (of which 4 O are now 2.71 to 3.36 Å away), and lies 0.8 Å off the site.", "At a charge of 0, DD-RSH-CAM leaves a force of 0.8 eV/Å, net of any in the perfect cell, on an atom, so that state might gain up to some tenths of an eV by relaxing. With self-interaction taken out, the study in r²SCAN traps a hole 1.94 eV from the valence-band top, at a charge of 0. Methods can differ by half an eV or more on such a carrier, even on one structure."]}, "run_times": {"this_property": ["Our DFT code, r²SCAN DFPT permittivity and Born charges with their ground state (66 atoms, 16 k-points, further k-points of its own for the field's response): 95 s on 16 vCPUs (Intel Xeon).", "Our DFT code, RPA@r²SCAN dielectric matrix at one q-point with its ground state (66 atoms, 2 k-points, 3,076 empty bands, 100 eV screening cutoff): 4.9 min on 16 vCPUs (Intel Xeon).", "Our DFT code, DD-RSH-CAM single point (66 atoms, 9 k-points): 6.3 min on 16 vCPUs (Intel Xeon).", "Our DFT code, DD-RSH-CAM's screened stand-in single point with band energies (66 atoms, 9 k-points, bands at 1 k-point): 5.8 min on 16 vCPUs (Intel Xeon).", "Our DFT code, r²SCAN single point (66 atoms, 16 k-points): 10 s on 16 vCPUs (AMD EPYC).", "Our DFT code, HSE06 single point with band energies (66 atoms, 9 k-points, bands at 1 k-point): 3.3 min on 16 vCPUs (AMD EPYC).", "Our DFT code, r²SCAN single point with band energies (66 atoms, 30 k-points, bands at 4 k-points): 13 s on 16 vCPUs (AMD EPYC).", "Our DFT code, r²SCAN DFPT Γ-point phonons, permittivity and Born charges with their ground state (66 atoms, 16 k-points, further k-points of its own for the field's response): 4.1 min on 16 vCPUs (AMD EPYC).", "pydefect, finite-size charge corrections, 25 runs: 2 to 8 s each on 4 vCPUs, summing to 1.8 min.", "Its runs, timed or not, include those on the perfect crystal, and the semilocal search for the defect's structures."]}}